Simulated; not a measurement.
{"formula": "AgInGe2O6", "space_group": "C2/c", "property": "spin–orbit splittings at the band edges", "method": {"name": "r²SCAN with spin–orbit coupling", "program": "dft", "known_error": "In our tests on 11 semiconductors with no atom heavier than tellurium, r²SCAN's split-off energies were typically 5% under the measured ones (in Carrier and Wei, arXiv:cond-mat/0403409), while its gaps are usually too narrow, and its spin splittings have had only one test against measurement (Sakano et al., arXiv:1205.3005)."}, "notes": ["The bands, and so the gap, were made self-consistent with spin–orbit coupling, with no atom moved.", "The crystal has an inversion, which with time reversal keeps every level twofold, so no band's spins are split.", "Coordinates of k are in the reciprocal axes of the conventional cell.", "The remaining notes are on the crystal's structure and ground state.", "r²SCAN puts Cu's and Ag's filled d levels too high, so such a compound's gap is typically 0.8 to 1.5 eV too narrow, and can close."], "structure": {"cell": {"a": 10.137, "b": 10.049, "c": 5.18, "beta": 98.53}, "sites": [["Ag", "4e", 0, 0.0763, 0.25], ["In", "4e", 0, 0.7227, 0.25], ["Ge", "8f", 0.1988, 0.4085, 0.279], ["O", "8f", 0.109, 0.2827, 0.115], ["O", "8f", 0.1317, 0.119, 0.6652], ["O", "8f", 0.1484, 0.4395, 0.5965]], "relaxed_in": "r²SCAN", "starting_structure": "a calculated one from the Alexandria database"}, "values": {"r²SCAN_gap_without_the_coupling_eV": 0.61, "r²SCAN_gap_with_the_coupling_eV": 0.56, "valence_top_at": "near k = (0.94, 0.03, 0.03)", "conduction_bottom_at": "Γ", "valence_spin_splitting_meV": 0, "valence_spin_splitting_coefficient_α_eV_Å": 0, "conduction_spin_splitting_meV": 0, "conduction_spin_splitting_coefficient_α_eV_Å": 0}, "ground_state": {"method": "r²SCAN", "program": "dft", "energy_above_hull_meV_per_atom": 90, "magnetic_order": "none"}, "notes_on_the_results": {"notes": ["Without the coupling, neither edge is a threefold level that lies clear of the other bands, so no split-off energy is given."]}, "run_times": {"this_property": ["r²SCAN+SOC single point with band energies (20 atoms, 64 k-points, with a search for the band edges over many further k-points): 22 s on 16 vCPUs (AMD EPYC)."]}}